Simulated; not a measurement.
{"formula": "Ag2GeTe2S", "space_group": "Cmc2_1", "property": "point defect", "of": {"defect": "Al on Ge's site"}, "method": {"name": "r²SCAN+rVV10 supercell at one k-point, searched from several starting structures in PBEsol, corrected for its size, and set against HSE06's band edges", "program": "VASP 6.6.1, with our DFT code for the band edges and the permittivity, and pydefect 0.10.1 for the correction", "known_error": "Twenty-four acceptors' levels were 0.26 eV from measured ones on average, and mostly too deep; formation energies were 0.5 eV off for Schottky and Frenkel pairs, nearly all in halides, and a like calculation of neutral oxygen vacancies was 0.8 eV off."}, "notes": ["Charges from +1 to −1 were calculated, in a supercell of 48 atoms whose images lie 10.0 Å apart. There, at one mean-value k-point, away from Γ, VASP relaxed eight defect structures with PBEsol, and then, with r²SCAN+rVV10, the best at each charge that the defect held. A relaxation stops, often at its first step in the second functional, once it is predicted to gain under 4 meV more in the first or 8 meV in the second, and that gain is counted. One that runs out of steps may have up to 50 meV left. The size correction (after Kumagai and Oba) uses a static permittivity of 12.4 to 16.2 by axis, from our DFT code's perturbation theory with r²SCAN. That functional gives this crystal a direct gap of only 0.48 eV, so the permittivity is a rough one, from a coarse k-mesh that avoids the points of high symmetry.", "Only the nearest neighbours are listed, so longer bonds may be left out.", "The remaining notes are on the crystal's structure and ground state.", "r²SCAN+rVV10 puts Cu's and Ag's filled d levels too high, so such a compound's gap is typically 0.6 to 1.1 eV too narrow, and can close."], "caution": "Some of these results are doubtful; see the notes after them.", "values": {"host_band_gap_eV": 0.68, "stable_charges": [0, -1], "transition_levels": [{"charges": "0/-1", "above_valence_band_eV": 0.05, "below_conduction_band_eV": 0.63, "kind": "shallow acceptor"}], "formation_energy_with_fermi_level_at_valence_band_top_eV": {"0": 0.97, "-1": 1.02}, "formation_energy_with_fermi_level_in_mid_gap_eV": 0.68, "growth_for_these_energies": {"favours_the_defect": "most", "chemical_potentials_from_elements_at_0_K_eV": {"Al": -2.41, "Ge": -0.14}, "in_equilibrium_with": ["the phases into which the crystal would decompose, in its place", "elemental Te", "solid GeS₂ from the Materials Project", "solid GeTe from Alexandria", "solid Ag₈GeTe₆ (structure by analogy)", "solid AgAlS₂ from the Materials Project"]}}, "structure": {"cell": {"a": 13.102, "b": 7.352, "c": 6.824}, "sites": [["Ag", "8b", 0.1386, 0.1679, 0], ["Ge", "4a", 0, 0.355, 0.4977], ["Te", "8b", 0.1633, 0.1932, 0.3988], ["S", "4a", 0, 0.3616, 0.8517]], "relaxed_in": "r²SCAN+rVV10", "starting_structure": "a calculated one from the Alexandria database"}, "ground_state": {"method": "r²SCAN+rVV10", "program": "our DFT code", "energy_above_hull_meV_per_atom": 59, "magnetic_order": "none"}, "notes_on_the_results": {"notes": ["Aligned by the mean electrostatic potential, HSE06's valence-band top lies 0.29 eV below r²SCAN+rVV10's, and its conduction-band bottom 0.16 eV above r²SCAN+rVV10's, whose gap is 0.23 eV with the supercell's settings. These values leave out spin–orbit coupling, which narrows the ground state's gap by 0.03 eV. Unless it is said below, a deep level stays put while those edges move, so its depth changes by that edge's shift.", "The level (0/−1) is shallow: no deeper state of its hole was found by a search that began in PBEsol, and a hydrogen-like model with a calculated band mass of 0.75 free-electron masses binds it by roughly 0.052 eV.", "At a charge of −1, it has 2 S at 2.29 to 2.36 Å and 2 Te at 2.55 Å, where Ge had 2 S at 2.31 to 2.42 Å and 2 Te at 2.54 Å.", "These energies put the crystal 59 meV per atom above its competing phases of other formulas, so it is taken as level with them, which narrows the chemical potentials' range or fixes them.", "No growth is in equilibrium with so unstable a crystal. Its own atoms' chemical potentials are on average 0.06 eV higher than those that are used, and one element's may be many times that, which would shift the formation energies, but not the levels."]}, "run_times": {"this_property": ["Our DFT code, r²SCAN single point, 2 runs (12 atoms): 17 s (36 k-points) and 28 s (120 k-points) on 4 vCPUs (AMD EPYC).", "Our DFT code, r²SCAN single point with band energies, 2 runs (12 atoms, 72 k-points): 29 s (bands at 22 k-points) and 3.0 min (bands at 86 k-points) on 4 vCPUs (AMD EPYC).", "Our DFT code, HSE06 single point with band energies, 2 runs (12 atoms, 48 k-points): 3.8 min (bands at 4 k-points) and 3.8 min (bands at 5 k-points) on 16 vCPUs (AMD EPYC).", "Our DFT code, HSE06 single point (12 atoms, 48 k-points): 2.4 min on 16 vCPUs (AMD EPYC).", "Our DFT code, r²SCAN single point with band energies (12 atoms, 64 k-points, bands at 4 k-points): 19 s on 4 vCPUs (AMD EPYC).", "Our DFT code, r²SCAN DFPT permittivity and Born charges with their ground state (12 atoms, 36 k-points): 4.6 min on 16 vCPUs (AMD EPYC).", "Our DFT code, r²SCAN DFPT Γ-point phonons with their ground state (12 atoms, 36 k-points): 36 min on 16 vCPUs (AMD EPYC).", "pydefect, finite-size charge corrections, 7 runs: 2 to 3 s each on 4 vCPUs, summing to 20 s.", "Its runs, timed or not, include those on the perfect crystal, and any on an element, but not those behind its hull of competing phases."]}}